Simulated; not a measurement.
{"material": "amorphous Hf₀.₉Al₀.₁O₁.₉₅ on monolayer WSe₂", "family": "amorphous insulators on monolayer channels", "design": {"channel": "WSe2", "host": "Hf", "guest": "Al", "share": 0.1, "nitrogen": 0}, "what": "one periodic stack of amorphous Hf₀.₉Al₀.₁O₁.₉₅ and monolayer WSe₂, with two interfaces", "formula": "Al4Hf36W12H8O82Se24", "method": "A stack is periodic, with one perfect trigonal prismatic sheet of 12 formula units between the two faces of a film of the insulator. The film was melted and quenched alone by the learned potential PET-MAD, with every mass set to 25 u, and four hydrogens on each face, which extra anions balance (two H₂O in an oxide). Restraints kept it within 21 Å, the anions apart, and each hydrogen on an anion near its face. That potential, with D3's dispersion, laid the sheet on the film and set the stack's height. Then r²SCAN+rVV10 relaxed its atoms for up to about eight steps at Γ, and r²SCAN at one other k-point lined up the sheet and the film's middle by the potentials at their atoms. The insulator's edges are medians over 6 cells of the glass alone, which PET-MAD quenched and r²SCAN relaxed. They are from PBE0 with 1/ε∞ of exact exchange, in one snapshot of PET-MAD's zero-point and 300 K vibrations. The sheet is cut from the 2H crystal, as r²SCAN+rVV10 relaxes that. Its edges are the free sheet's in HSE06, each moved as spin–orbit coupling moves r²SCAN's. The code is our DFT code, but for the crystal, the spin–orbit shifts and the glass's ε∞, which are VASP's.", "check_against_measurements": {"summary": "This method failed its check, against 20 barriers for holes by photoemission on MoS₂ and WS₂ of one or more layers. A change of insulator was 1.31 eV off (root mean square), where 0.5 was allowed and predicting no change gives 1.28. The values were 1.0 eV off, and the worst, one each of TiO₂ and ZnO, 2.5 eV. Three changes of channel on silica were 0.95 eV off, against 0.57. Six conduction edges by internal photoemission were from 0.4 eV too low to 1.4 eV too high. These figures are from before hydrogen was tethered to the anions in the melt. The channel's gap, which the barrier for electrons subtracts, is unchecked, as are the density, the permittivity and the bonds.", "properties": {}}, "caveats": ["The barriers rest on the dipoles of the film's faces, which the potential and the assumed amount of hydrogen set, and the standard errors leave that out. The potential feels no long-range field, and nothing keeps a film unpolarised. So a stack's barriers are for the film's middle, between faces whose own can differ by 2 eV. An insulator that is grown on a sheet may meet it quite differently, and its screening of the sheet's gap isn't included.", "A stack has a gap if r²SCAN gives it over 0.3 eV at its one k-point. The others are averaged in, and the mean is unsound if they are the majority.", "By our own rule, a cell is partly crystallised if its cations' strongest Bragg peak is over half a perfect crystal's. Glassy ones have 0.15 to 0.4 of it, and some lie between.", "The hybrid's gaps of these glasses can miss those of real films by about 2 eV either way. Silica's is 9.9 eV against a measured 8.9 (Afanas'ev and Stesmans, 2000).", "The quick quench leaves defects in some films, such as molecules of water, or silicon with under four anions."], "this_stack": {"electron_barrier_ev": 0.915, "hole_barrier_ev": 3.39, "r2scan_gap_at_one_k_point_ev": 2.311}, "mean_of_all_stacks": {"electron_barrier_ev": 1.352, "hole_barrier_ev": 2.952, "percent_with_a_gap": 100.0}, "partly_crystallised": false, "strongest_bragg_peak_of_the_cations": 0.306, "closest_pair_across_without_hydrogen": {"atoms": "Se–O", "angstrom": 3.08}, "hydrogens_on_no_anion": 0, "oxygens_with_two_or_more_hydrogens": 1, "quench_ps": 13.8, "structure_from_learned_potential": {"lattice_angstrom": [[11.424, 0.0, 0.0], [-5.712, 9.894, 0.0], [0.0, 0.0, 26.107]], "sites_fractional": [["W", 0.1641, 0.6544, 0.0617], ["Se", 0.8307, 0.3219, 0.9983], ["Se", 0.8311, 0.322, 0.1261], ["W", 0.3322, 0.9876, 0.061], ["Se", 0.9969, 0.6545, 0.998], ["Se", 0.9979, 0.6551, 0.1257], ["W", 0.1649, 0.1558, 0.0616], ["Se", 0.8284, 0.8207, 0.9996], ["Se", 0.832, 0.8222, 0.1263], ["W", 0.3309, 0.4883, 0.0621], ["Se", 0.9969, 0.1544, 0.9985], ["Se", 0.9984, 0.1558, 0.1253], ["W", 0.4973, 0.8214, 0.0621], ["Se", 0.1644, 0.4879, 0.998], ["Se", 0.1642, 0.4885, 0.1258], ["W", 0.4982, 0.3227, 0.062], ["Se", 0.1641, 0.9883, 0.9981], ["Se", 0.1654, 0.9872, 0.1236], ["W", 0.6635, 0.6544, 0.063], ["Se", 0.3317, 0.3222, 0.998], ["Se", 0.3305, 0.3211, 0.1256], ["W", 0.83, 0.9882, 0.0626], ["Se", 0.4983, 0.655, 0.9985], ["Se", 0.4966, 0.6548, 0.1263], ["W", 0.6649, 0.1553, 0.0623], ["Se", 0.3313, 0.8207, 0.9977], ["Se", 0.3302, 0.8217, 0.1254], ["W", 0.8309, 0.4883, 0.0623], ["Se", 0.4994, 0.1564, 0.9982], ["Se", 0.4968, 0.1547, 0.1253], ["W", 0.9964, 0.8202, 0.0617], ["Se", 0.6649, 0.4895, 0.9986], ["Se", 0.6642, 0.4879, 0.1263], ["W", 0.9975, 0.3224, 0.062], ["Se", 0.6644, 0.9884, 0.9986], ["Se", 0.6635, 0.9883, 0.1262], ["O", 0.1323, 0.076, 0.2225], ["O", 0.2828, 0.5087, 0.7148], ["O", 0.733, 0.0107, 0.4541], ["Hf", 0.9111, 0.2177, 0.4395], ["Hf", 0.9743, 0.7005, 0.5425], ["Hf", 0.8021, 0.7471, 0.7246], ["O", 0.9907, 0.0817, 0.4201], ["O", 0.9145, 0.1539, 0.527], ["Al", 0.1607, 0.4777, 0.4783], ["Hf", 0.8483, 0.9689, 0.3654], ["Hf", 0.3442, 0.378, 0.754], ["O", 0.9375, 0.8445, 0.895], ["O", 0.0937, 0.3979, 0.6399], ["Hf", 0.1653, 0.4836, 0.342], ["Hf", 0.7799, 0.6164, 0.4139], ["Hf", 0.3916, 0.1403, 0.6952], ["O", 0.1948, 0.6627, 0.3575], ["O", 0.7983, 0.2402, 0.6179], ["O", 0.4205, 0.3552, 0.6801], ["O", 0.6499, 0.6578, 0.464], ["O", 0.2001, 0.1174, 0.6799], ["O", 0.4801, 0.5545, 0.7755], ["O", 0.3181, 0.4821, 0.3097], ["O", 0.912, 0.8515, 0.5179], ["O", 0.2664, 0.2661, 0.5762], ["O", 0.4324, 0.7502, 0.6632], ["Hf", 0.0355, 0.9418, 0.4518], ["O", 0.085, 0.5443, 0.778], ["O", 0.5917, 0.1722, 0.6825], ["Hf", 0.9443, 0.0817, 0.7071], ["O", 0.4195, 0.1863, 0.8771], ["Hf", 0.9609, 0.3493, 0.57], ["O", 0.0447, 0.7622, 0.2722], ["O", 0.4449, 0.053, 0.5254], ["Hf", 0.9874, 0.0389, 0.5639], ["O", 0.6672, 0.596, 0.3548], ["O", 0.9514, 0.519, 0.5804], ["O", 0.4969, 0.3356, 0.3021], ["Hf", 0.5674, 0.4896, 0.6232], ["O", 0.4156, 0.334, 0.3951], ["O", 0.5331, 0.0851, 0.3277], ["Hf", 0.9147, 0.5777, 0.6557], ["O", 0.3119, 0.9883, 0.2414], ["O", 0.508, 0.5135, 0.5426], ["O", 0.1322, 0.6208, 0.6808], ["O", 0.179, 0.4747, 0.5532], ["O", 0.7721, 0.4793, 0.2644], ["O", 0.6994, 0.2022, 0.5298], ["O", 0.2622, 0.9367, 0.7072], ["Hf", 0.9895, 0.8665, 0.8225], ["Hf", 0.2929, 0.1032, 0.5445], ["Hf", 0.4301, 0.1789, 0.3497], ["O", 0.3593, 0.777, 0.7696], ["O", 0.8644, 0.8238, 0.4089], ["Hf", 0.5931, 0.2451, 0.4758], ["Hf", 0.5882, 0.1688, 0.5995], ["Hf", 0.0593, 0.4175, 0.7175], ["O", 0.7773, 0.9241, 0.5761], ["O", 0.4881, 0.1285, 0.4185], ["O", 0.0936, 0.3912, 0.4109], ["O", 0.443, 0.5822, 0.4073], ["Hf", 0.6178, 0.056, 0.3885], ["Hf", 0.9467, 0.5749, 0.2955], ["O", 0.6563, 0.4366, 0.4518], ["O", 0.2985, 0.3284, 0.8314], ["O", 0.7351, 0.5746, 0.6733], ["Hf", 0.4728, 0.4491, 0.4613], ["Hf", 0.4725, 0.4736, 0.3396], ["O", 0.0155, 0.1504, 0.6289], ["O", 0.205, 0.6543, 0.4689], ["O", 0.6384, 0.8758, 0.3687], ["O", 0.7544, 0.0369, 0.6815], ["O", 0.1086, 0.79, 0.809], ["O", 0.6427, 0.7799, 0.7139], ["O", 0.1465, 0.8868, 0.4105], ["O", 0.3873, 0.1102, 0.6165], ["O", 0.4258, 0.2642, 0.4977], ["O", 0.1447, 0.0486, 0.828], ["O", 0.2433, 0.0671, 0.3323], ["Hf", 0.5545, 0.7709, 0.4331], ["O", 0.8785, 0.4114, 0.6929], ["Hf", 0.182, 0.7543, 0.7493], ["O", 0.8172, 0.702, 0.7928], ["O", 0.8279, 0.1356, 0.3658], ["O", 0.9886, 0.7357, 0.7095], ["O", 0.1284, 0.0912, 0.5038], ["Al", 0.7708, 0.2147, 0.6862], ["Hf", 0.4464, 0.688, 0.7372], ["O", 0.2918, 0.4299, 0.484], ["Hf", 0.6328, 0.8666, 0.6419], ["Hf", 0.1038, 0.7012, 0.414], ["O", 0.6087, 0.3548, 0.5965], ["O", 0.0497, 0.7536, 0.6144], ["Hf", 0.7019, 0.0185, 0.5297], ["Hf", 0.2127, 0.295, 0.6472], ["O", 0.0262, 0.456, 0.2926], ["Hf", 0.1068, 0.9577, 0.2815], ["O", 0.3062, 0.7449, 0.5708], ["O", 0.9233, 0.9487, 0.7605], ["O", 0.3818, 0.2166, 0.7661], ["O", 0.5817, 0.98, 0.5951], ["Al", 0.321, 0.4352, 0.5516], ["Hf", 0.6923, 0.7228, 0.5405], ["Al", 0.3081, 0.1714, 0.8304], ["O", 0.4563, 0.8779, 0.4388], ["O", 0.9464, 0.6591, 0.4662], ["O", 0.9437, 0.9585, 0.3063], ["Hf", 0.0955, 0.912, 0.6614], ["O", 0.132, 0.2699, 0.7255], ["O", 0.6209, 0.6933, 0.6138], ["O", 0.9809, 0.3812, 0.4922], ["O", 0.8981, 0.2298, 0.7326], ["O", 0.1785, 0.8751, 0.5135], ["O", 0.9242, 0.5974, 0.3709], ["O", 0.3568, 0.4939, 0.6181], ["O", 0.7865, 0.6249, 0.5675], ["Hf", 0.3374, 0.8444, 0.5075], ["O", 0.9129, 0.9014, 0.6656], ["Hf", 0.2599, 0.6088, 0.6247], ["O", 0.1234, 0.9943, 0.591], ["O", 0.5701, 0.808, 0.5134], ["O", 0.7413, 0.236, 0.4295], ["H", 0.3556, 0.0722, 0.2225], ["H", 0.6766, 0.4244, 0.2726], ["H", 0.3811, 0.9909, 0.2639], ["H", 0.0794, 0.1198, 0.2208], ["H", 0.4119, 0.1084, 0.894], ["H", 0.0039, 0.9148, 0.9164], ["H", 0.3564, 0.3995, 0.8546], ["H", 0.0309, 0.5321, 0.8079]]}, "structure_after_r2scan": {"lattice_angstrom": [[11.424, 0.0, 0.0], [-5.712, 9.894, 0.0], [0.0, 0.0, 26.107]], "sites_fractional": [["W", 0.1228, 0.5745, 0.0601], ["Se", 0.7893, 0.2415, 0.9961], ["Se", 0.7894, 0.2413, 0.1244], ["W", 0.2883, 0.9065, 0.0597], ["Se", 0.9557, 0.5742, 0.9962], ["Se", 0.9559, 0.5746, 0.1242], ["W", 0.1239, 0.0744, 0.0599], ["Se", 0.7885, 0.7401, 0.9961], ["Se", 0.7896, 0.7407, 0.1245], ["W", 0.2891, 0.4077, 0.0597], ["Se", 0.9558, 0.0748, 0.9969], ["Se", 0.9564, 0.0747, 0.1234], ["W", 0.4559, 0.7414, 0.0601], ["Se", 0.1224, 0.4082, 0.996], ["Se", 0.1231, 0.408, 0.1241], ["W", 0.4562, 0.2425, 0.0596], ["Se", 0.1224, 0.9071, 0.9956], ["Se", 0.1226, 0.9069, 0.1237], ["W", 0.623, 0.5743, 0.0603], ["Se", 0.2893, 0.2413, 0.9954], ["Se", 0.2901, 0.2421, 0.1235], ["W", 0.7886, 0.9064, 0.0602], ["Se", 0.4566, 0.5748, 0.9962], ["Se", 0.4555, 0.5742, 0.124], ["W", 0.6238, 0.0745, 0.0601], ["Se", 0.2892, 0.7405, 0.9959], ["Se", 0.2892, 0.7412, 0.1242], ["W", 0.7888, 0.4074, 0.0603], ["Se", 0.4562, 0.0743, 0.9963], ["Se", 0.4557, 0.0748, 0.1232], ["W", 0.9557, 0.741, 0.0599], ["Se", 0.6233, 0.4086, 0.9959], ["Se", 0.6223, 0.4075, 0.1243], ["W", 0.9559, 0.2424, 0.0602], ["Se", 0.623, 0.9076, 0.9961], ["Se", 0.6226, 0.9075, 0.1242], ["O", 0.1433, 0.0729, 0.2198], ["O", 0.2931, 0.5356, 0.7168], ["O", 0.746, 0.0318, 0.4557], ["Hf", 0.9257, 0.2392, 0.4408], ["Hf", 0.9816, 0.7164, 0.5434], ["Hf", 0.8131, 0.771, 0.7248], ["O", 0.0035, 0.1022, 0.4226], ["O", 0.9253, 0.1767, 0.5287], ["Al", 0.1724, 0.5017, 0.4796], ["Hf", 0.8658, 0.9928, 0.3668], ["Hf", 0.3587, 0.4044, 0.7543], ["O", 0.9264, 0.8942, 0.8911], ["O", 0.1067, 0.4239, 0.641], ["Hf", 0.1793, 0.5045, 0.3427], ["Hf", 0.7921, 0.6384, 0.4141], ["Hf", 0.4026, 0.1629, 0.6962], ["O", 0.2106, 0.6839, 0.3582], ["O", 0.81, 0.263, 0.6188], ["O", 0.4325, 0.3792, 0.68], ["O", 0.6623, 0.6795, 0.4647], ["O", 0.2109, 0.1413, 0.6805], ["O", 0.4966, 0.5811, 0.7733], ["O", 0.3304, 0.5028, 0.3093], ["O", 0.9224, 0.8715, 0.5207], ["O", 0.2807, 0.2931, 0.5763], ["O", 0.4435, 0.7734, 0.6635], ["Hf", 0.048, 0.958, 0.4542], ["O", 0.0918, 0.5679, 0.7789], ["O", 0.6026, 0.1935, 0.6834], ["Hf", 0.9589, 0.1078, 0.7064], ["O", 0.4357, 0.2025, 0.8739], ["Hf", 0.9741, 0.3696, 0.5718], ["O", 0.0522, 0.7758, 0.2758], ["O", 0.455, 0.0768, 0.5263], ["Hf", 0.9978, 0.0593, 0.5651], ["O", 0.6801, 0.6202, 0.3555], ["O", 0.9638, 0.5404, 0.5818], ["O", 0.5111, 0.3598, 0.302], ["Hf", 0.581, 0.5124, 0.6234], ["O", 0.4316, 0.3587, 0.395], ["O", 0.5513, 0.1104, 0.3281], ["Hf", 0.9274, 0.6011, 0.6568], ["O", 0.3239, 0.9836, 0.2476], ["O", 0.5208, 0.5372, 0.5436], ["O", 0.141, 0.6451, 0.6815], ["O", 0.1921, 0.4999, 0.554], ["O", 0.7802, 0.4933, 0.2661], ["O", 0.7083, 0.2222, 0.5309], ["O", 0.2729, 0.9601, 0.7083], ["Hf", 0.9978, 0.8971, 0.823], ["Hf", 0.3049, 0.1289, 0.5451], ["Hf", 0.4468, 0.2036, 0.3495], ["O", 0.366, 0.7988, 0.7705], ["O", 0.8765, 0.8461, 0.411], ["Hf", 0.6049, 0.2677, 0.4765], ["Hf", 0.5982, 0.1896, 0.6005], ["Hf", 0.0708, 0.4418, 0.7186], ["O", 0.7879, 0.9462, 0.577], ["O", 0.5021, 0.1519, 0.4191], ["O", 0.1068, 0.4146, 0.4124], ["O", 0.4563, 0.6054, 0.4072], ["Hf", 0.6331, 0.0798, 0.3891], ["Hf", 0.9546, 0.5879, 0.2964], ["O", 0.6693, 0.4593, 0.4521], ["O", 0.3147, 0.3539, 0.8316], ["O", 0.7475, 0.5979, 0.6736], ["Hf", 0.4848, 0.4722, 0.4613], ["Hf", 0.4863, 0.4967, 0.3389], ["O", 0.0286, 0.1779, 0.6285], ["O", 0.2136, 0.6773, 0.4702], ["O", 0.6541, 0.9002, 0.3703], ["O", 0.7689, 0.0612, 0.681], ["O", 0.1152, 0.8145, 0.811], ["O", 0.6551, 0.8071, 0.7145], ["O", 0.1579, 0.9061, 0.4099], ["O", 0.3984, 0.1346, 0.6174], ["O", 0.4372, 0.2878, 0.4976], ["O", 0.158, 0.0761, 0.8247], ["O", 0.2618, 0.0898, 0.3323], ["Hf", 0.5678, 0.7938, 0.4338], ["O", 0.8893, 0.4341, 0.6936], ["Hf", 0.1886, 0.7784, 0.7518], ["O", 0.8278, 0.7275, 0.7927], ["O", 0.8441, 0.1594, 0.3677], ["O", 0.9999, 0.7603, 0.7101], ["O", 0.1379, 0.1123, 0.5051], ["Al", 0.7828, 0.2378, 0.687], ["Hf", 0.4571, 0.7145, 0.7378], ["O", 0.3061, 0.4574, 0.4848], ["Hf", 0.6451, 0.889, 0.6424], ["Hf", 0.1146, 0.7205, 0.4131], ["O", 0.6191, 0.3755, 0.5967], ["O", 0.0565, 0.7776, 0.6143], ["Hf", 0.7132, 0.0409, 0.5305], ["Hf", 0.2266, 0.3205, 0.6472], ["O", 0.0375, 0.4719, 0.2947], ["Hf", 0.1236, 0.9729, 0.2825], ["O", 0.3143, 0.7707, 0.5714], ["O", 0.9366, 0.972, 0.7589], ["O", 0.396, 0.2427, 0.7659], ["O", 0.5925, 0.0016, 0.5958], ["Al", 0.3352, 0.4629, 0.5524], ["Hf", 0.7042, 0.7453, 0.5411], ["Al", 0.3225, 0.1955, 0.83], ["O", 0.4691, 0.9003, 0.4407], ["O", 0.9604, 0.6896, 0.4662], ["O", 0.967, 0.9835, 0.3097], ["Hf", 0.1075, 0.9364, 0.6621], ["O", 0.1457, 0.296, 0.7249], ["O", 0.6341, 0.7164, 0.6149], ["O", 0.9935, 0.4038, 0.4938], ["O", 0.911, 0.2535, 0.7327], ["O", 0.1875, 0.9005, 0.5132], ["O", 0.9339, 0.613, 0.372], ["O", 0.3688, 0.5205, 0.619], ["O", 0.7938, 0.6406, 0.5676], ["Hf", 0.3465, 0.8691, 0.5077], ["O", 0.9259, 0.9276, 0.6644], ["Hf", 0.2702, 0.6346, 0.6256], ["O", 0.1377, 0.0214, 0.5925], ["O", 0.5834, 0.8289, 0.5144], ["O", 0.7545, 0.257, 0.4314], ["H", 0.36, 0.0331, 0.2161], ["H", 0.6832, 0.4398, 0.2712], ["H", 0.4014, 0.0027, 0.2689], ["H", 0.0967, 0.1217, 0.2126], ["H", 0.4176, 0.1338, 0.8987], ["H", 0.965, 0.9726, 0.913], ["H", 0.3644, 0.4212, 0.8573], ["H", 0.0379, 0.553, 0.8091]]}, "definitions": "The barrier for holes is the channel's valence edge less the insulator's, and that for electrons is the insulator's conduction edge less the channel's. By our own rule, the glass's valence edge passes over one filled level for every 20 anions, which in oxides usually puts it 0.2 to 0.7 eV under the highest, and with nitrogen can put it further. Its conduction edge passes over up to as many empty levels that are spread over fewer than ten atoms.", "run_times": ["r²SCAN and HSE06 on the channel in our DFT code, 2 runs (3 to 12 atoms): 24 to 45 s each on 16 vCPUs (AMD EPYC, Intel Xeon).", "melt, quench and vibrations of the glass with PET-MAD, 6 runs (103 atoms): 2,058 to 2,235 s each on 4 vCPUs (AMD EPYC).", "r²SCAN relaxation of the glass in our DFT code, 6 runs (103 atoms): 117 to 565 s each on 16 vCPUs (AMD EPYC, Intel Xeon).", "levels of the glass in our DFT code, once with HSE06 and twice with dielectric-dependent PBE0, 6 runs (103 atoms): 446 to 1,844 s each on 16 vCPUs (AMD EPYC, Intel Xeon).", "melt and quench of the film with PET-MAD, 16 runs (130 atoms): 1,021 to 3,167 s each on 4 vCPUs (AMD EPYC, Intel Xeon).", "relaxation of the sheet on the film with PET-MAD and D3, 16 runs (166 atoms): 396 to 770 s each on 4 vCPUs (AMD EPYC, Intel Xeon).", "r²SCAN+rVV10 relaxation of the stack in our DFT code, 16 runs (166 atoms): 118 to 363 s each on 16 vCPUs (AMD EPYC, Intel Xeon)."]}